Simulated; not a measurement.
{"formula": "AlV4S8", "space_group": "F-43m", "property": "relaxed structure and ground state", "method": {"name": "RPBE", "program": "dft", "in_general": "The crystal is relaxed with density functional theory in a plane-wave PAW code, using RPBE, a GGA functional, with spin. DFT starts from a learned potential's guess (PET-MAD or PET-OMat) where that lies near the starting structure, and from the starting structure too where the guess goes far. A few collinear magnetic orders are tried wherever a moment survives, and the relaxation keeps the starting symmetry unless such an order lowers it. All this is at 0 K, for perfectly ordered crystals, without zero-point energy, spin–orbit coupling, a Hubbard U or long-range dispersion forces.", "caveats": ["The ground state's runs didn't search the filling of the open d or f shell, so a state of lower energy, perhaps with a gap, may have been missed."]}, "notes": ["The V ions lie on a symmetry axis with their d level partly filled, and no run started from a Jahn–Teller distortion that alternates from ion to ion. So RPBE could have missed a gap that needs such a distortion, or an order of the orbitals or charges."], "structure": {"cell": {"a": 9.833}, "sites": [["Al", "4a", 0, 0, 0], ["V", "16e", 0.3942, 0.3942, 0.3942], ["S", "16e", 0.1349, 0.1349, 0.1349], ["S", "16e", 0.6275, 0.6275, 0.6275]], "relaxed_in": "RPBE", "starting_structure": "a calculated one from the Materials Project", "before_relaxation": {"space_group": "F-43m", "cell": {"a": 9.713}, "sites": [["Al", "4a", 0, 0, 0], ["V", "16e", 0.3944, 0.3944, 0.3944], ["S", "16e", 0.1354, 0.1354, 0.1354], ["S", "16e", 0.6293, 0.6293, 0.6293]]}}, "values": {"volume_Å3_per_atom": 18.28, "density_g_per_cm3": 3.4, "formation_energy_eV_per_atom": -0.915, "band_gap_eV": 0.0, "magnetic_order": "ferromagnetic", "net_spin_moment_μB_per_formula_unit": 5.0, "largest_atomic_spin_moment_μB": 1.09}, "notes_on_the_results": {"notes": ["Relaxed AlV₄S₈: space group F-43m, 13 atoms in the primitive cell, 18.28 Å³ per atom, 3.40 g/cm³", "Neighbours: Al has 4 S at 2.30 Å [AlS₄ tetrahedron]. V has 6 S (3 at 2.31 and 3 at 2.58 Å) and 3 V at 2.94 Å [VS₆ octahedron, uneven bonds, angles 77 to 100°]. S1 has 1 Al at 2.30 Å and 3 V at 2.58 Å. S2 has 3 V at 2.31 Å.", "Formation energy: −0.915 eV per atom, from fcc Al (space group Fm-3m), bcc V (space group Im-3m) and orthorhombic S₈ (space group Fddd).", "Magnetism: ferromagnetic, with a net moment of 5.00 μB per formula unit (μ₀M = 0.245 T). The moments within atomic spheres, whose radii are about 0.4 of each atom's shortest bond and so grow with it, are V 1.09, S1 −0.04, S2 −0.05 μB.", "This is the lowest state found from six collinear starts. On the structure relaxed from parallel spins, rougher runs with fewer k-points give the states these energies in meV per V, by the share of V–V pairs that are opposed: parallel, 0; none at 2.94 Å, 2/3 at 4.01 Å and 2/3 at 6.05 Å, +13.2; 2/3 at 2.94 Å, 2/3 at 4.01 Å and 2/3 at 6.05 Å (0.6 to 1.0 μB on V), +45; 2/3 at 2.94 Å, none at 4.01 Å and 2/3 at 6.05 Å (0.8 μB on V), +46. With each relaxed and with the full k-points, the best other state lies 11.6 meV per V higher. The list leaves out further states, from +47 up.", "Band gap (RPBE): none, so it is a metal. The density of states at the Fermi level, averaged over about 0.1 eV, is 0.30 per eV per atom. Its spin polarisation is 100%, in favour of the minority spin. It is a half-metal: the majority spin has a gap of 0.88 eV, with the Fermi level 0.33 eV above the gap's lower edge."]}, "run_times": {"this_calculation": ["RPBE single point, 8 runs: from 8 s (13 atoms, 5×5×5 k-mesh, light settings) to 28 s (26 atoms, 64 k-points, spin-polarised, light settings) on 4 vCPUs, summing to 2.2 min.", "RPBE single point, 2 runs (26 atoms, spin-polarised): 7 s (64 k-points, light settings) and 14 s (216 k-points) on 16 vCPUs (AMD EPYC).", "RPBE relaxation, 3 runs (spin-polarised): from 13 s (13 atoms, 6×6×6 k-mesh, 6 steps) to 27 s (13 atoms, 6×6×6 k-mesh, 7 steps) on 16 vCPUs, summing to 65 s.", "RPBE relaxation (13 atoms, 6×6×6 k-mesh, 5 steps): 35 s on 4 vCPUs (Intel Xeon).", "RPBE single point (13 atoms, 5×5×5 k-mesh, spin-polarised, light settings): 48 s on 4 vCPUs (Intel Xeon).", "RPBE single point (13 atoms, 5×5×5 k-mesh, spin-polarised, light settings): 36 s on 16 vCPUs (Intel Xeon).", "RPBE single point with band energies (13 atoms, 432 k-points, bands at 45 k-points, spin-polarised): 8 s on 16 vCPUs (AMD EPYC).", "RPBE single point with band energies (13 atoms, 432 k-points, bands at 18 k-points, spin-polarised): 20 s on 4 vCPUs (AMD EPYC).", "Together these used 50 vCPU-minutes."]}}